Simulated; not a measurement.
{"formula": "Cs2Ag2CaCl6", "space_group": "C2/m", "property": "spin–orbit splittings at the band edges", "method": {"name": "r²SCAN with spin–orbit coupling", "program": "dft", "known_error": "In our tests on 11 semiconductors with no atom heavier than tellurium, r²SCAN's split-off energies were typically 5% under the measured ones (in Carrier and Wei, arXiv:cond-mat/0403409), while its gaps are usually too narrow, and its spin splittings have had only one test against measurement (Sakano et al., arXiv:1205.3005)."}, "notes": ["The bands, and so the gap, were made self-consistent with spin–orbit coupling, with no atom moved.", "The crystal has an inversion, which with time reversal keeps every level twofold, so no band's spins are split.", "Coordinates of k are in the reciprocal axes of the conventional cell.", "The remaining notes are on the crystal's structure and ground state.", "r²SCAN+rVV10 puts Cu's and Ag's filled d levels too high, so such a compound's gap is typically 1 to 2 eV too narrow, and can close."], "values": {"r²SCAN_gap_without_the_coupling_eV": 3.53, "r²SCAN_gap_with_the_coupling_eV": 3.51, "valence_top_at": "zone-boundary point k = (0, 0, 0.5)", "conduction_bottom_at": "Γ", "valence_spin_splitting_meV": 0, "valence_spin_splitting_coefficient_α_eV_Å": 0, "conduction_spin_splitting_meV": 0, "conduction_spin_splitting_coefficient_α_eV_Å": 0}, "structure": {"cell": {"a": 14.073, "b": 7.395, "c": 7.383, "beta": 119.62}, "sites": [["Cs", "4i", 0.2416, 0, 0.7012], ["Ag", "4i", 0.4177, 0, 0.2906], ["Ca", "2a", 0, 0, 0], ["Cl", "4i", 0.2208, 0, 0.1577], ["Cl", "8j", 0.0417, 0.2505, 0.2965]], "relaxed_in": "r²SCAN+rVV10", "starting_structure": "a calculated one from the Alexandria database"}, "ground_state": {"method": "r²SCAN+rVV10", "program": "dft", "energy_above_hull_meV_per_atom": 56, "magnetic_order": "none"}, "notes_on_the_results": {"notes": ["Without the coupling, neither edge is a threefold level that lies clear of the other bands, so no split-off energy is given."]}, "run_times": {"this_property": ["r²SCAN single point, 2 runs (11 atoms): 10 s (3×3×3 k-mesh) and 33 s (120 k-points) on 4 vCPUs (Intel Xeon).", "r²SCAN single point with band energies (11 atoms, 3×3×3 k-mesh, bands at 76 k-points): 10 s on 16 vCPUs (Intel Xeon).", "r²SCAN single point with band energies, 2 runs (11 atoms, 3×3×3 k-mesh): 11 s (bands at 11 k-points) and 19 s (bands at 21 k-points) on 4 vCPUs (Intel Xeon).", "r²SCAN+SOC single point with band energies (11 atoms, 3×3×3 k-mesh, with a search for the band edges over many further k-points): 7 s on 16 vCPUs (AMD EPYC).", "Together these used 9.4 vCPU-minutes."]}}